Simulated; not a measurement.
{"formula": "LaAcInN3", "space_group": "P2_1/m", "property": "effective masses", "method": {"name": "r²SCAN without spin–orbit coupling or phonons, as the bare bands' conductivity masses, averaged over each edge's carriers at 300 K", "program": "The DFT code and BoltzTraP2 26.3.1", "known_error": "In our tests against HSE06 with spin–orbit coupling, r²SCAN's mean masses were 8% off for the electrons of 12 semiconductors and 13% off for the holes of nine, which were mostly too light."}, "notes": ["A carrier's mass is the harmonic mean over directions.", "The distance to the next band is the least at one k-point, among the states within 0.1 eV of the edge.", "Coordinates of k are in the reciprocal axes of the conventional cell.", "The remaining notes are on the crystal's structure and ground state.", "The gap in r²SCAN is typically 20 to 30% too narrow, by our tests."], "values": {"electron_mass_mₑ": 0.96, "electron_masses_by_direction_mₑ": {"at 9° from the normal to the bc plane": 0.76, "along b": 0.78, "at 9° from c": 1.9}, "electron_density_of_states_mass_mₑ": 1.2, "effective_density_of_conduction_states_at_300_K_per_cm3": 3.5e+19, "conduction_bottom_at": "near k = (0.05, 0, −0.1)", "distance_to_the_next_conduction_band_eV": 0.19, "hole_mass_mₑ": 1.2, "hole_masses_by_direction_mₑ": {"along a": 0.44, "along b": 5.3, "normal to the ab plane": 11}, "hole_density_of_states_mass_mₑ": 2.7, "effective_density_of_valence_states_at_300_K_per_cm3": 1.1e+20, "valence_top_at": "zone-boundary point k = (0, 0, 0.5)", "distance_to_the_next_valence_band_eV": 0.11}, "structure": {"cell": {"a": 6.279, "b": 3.614, "c": 9.186, "beta": 96.15}, "sites": [["La", "2e", 0.2435, 0.25, 0.4537], ["In", "2e", 0.8153, 0.25, 0.8429], ["Ac", "2e", 0.6838, 0.25, 0.1819], ["N", "2e", 0.0343, 0.25, 0.6726], ["N", "2e", 0.2609, 0.25, 0.034], ["N", "2e", 0.5329, 0.25, 0.6603]], "relaxed_in": "r²SCAN", "starting_structure": "a calculated one from the Alexandria database"}, "ground_state": {"method": "r²SCAN", "program": "dft", "energy_above_hull_meV_per_atom": 0, "magnetic_order": "none"}, "run_times": {"this_property": ["r²SCAN single point with band energies, 3 runs (12 atoms, 48 k-points): from 9 s (bands at 5 k-points) to 22 s (bands at 77 k-points) on 4 vCPUs (Intel Xeon), summing to 42 s.", "r²SCAN single point with band energies, 4 runs (12 atoms, 48 k-points): from 25 s (bands at 269 k-points) to 34 s (bands at 252 k-points) on 16 vCPUs (Intel Xeon), summing to 1.9 min.", "BoltzTraP2, band interpolation and Boltzmann transport (12 atoms, 5 bands, 575 irreducible k-points): 25 s on 4 vCPUs (Intel Xeon).", "Together these used 34 vCPU-minutes."]}}